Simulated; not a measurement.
{"formula": "YPt2Al5", "space_group": "Immm", "property": "electric field gradients and quadrupole couplings", "method": {"name": "r²SCAN", "program": "dft", "known_error": "These runs use's own PAW data, which differ from the ground state's."}, "notes": ["The gradients are for atoms at rest. Vzz is the tensor's principal value of largest size. A coupling is the size of eQVzz/h, for the isotope's tabulated quadrupole moment Q (Stone, IAEA, INDC(NDS)-0833, 2021). A site's number counts its element's sites in the structure's order.", "Spin–orbit coupling is left out, which can move the gradients at and beside Pt. In our tests it moved some heavy elements' by next to nothing, and Bi's in Bi₂Se₃ by over half.", "We haven't compared a gradient at Pt with measurement, so the known error doesn't cover it."], "caution": "Some of these results are doubtful; see the notes after them.", "values": {"sites": {"Y": {"Vzz_1e21_V_per_m2": 11.2, "asymmetry": 0.21}, "Pt": {"Vzz_1e21_V_per_m2": -2.05, "asymmetry": 0.66, "Vzz_axis": "along c (towards a neighbouring Al)"}, "Al1": {"Vzz_1e21_V_per_m2": -4.63, "asymmetry": 0.27, "isotope": "27Al", "quadrupole_coupling_size_MHz": 16.4, "highest_NQR_line_MHz": 4.86}, "Al2": {"Vzz_1e21_V_per_m2": -1.66, "asymmetry": 0.57, "isotope": "27Al", "quadrupole_coupling_size_MHz": 5.88, "highest_NQR_line_MHz": 1.67}}}, "structure": {"cell": {"a": 3.997, "b": 7.388, "c": 9.659}, "sites": [["Y", "2a", 0, 0, 0], ["Pt", "4j", 0.5, 0, 0.2493], ["Al", "2d", 0.5, 0, 0.5], ["Al", "8l", 0, 0.1879, 0.3486]], "relaxed_in": "r²SCAN", "starting_structure": "a calculated one from the Alexandria database"}, "ground_state": {"method": "r²SCAN", "program": "dft", "energy_above_hull_meV_per_atom": 86, "magnetic_order": "none"}, "notes_on_the_results": {"notes": ["At Pt, a coarser mesh of k-points changes the gradient by 14%.", "By Löwdin's projections in the DFT code, Pt's d orbitals hold 9.04 electrons, and dxy + dx²−y² − (dxz + dyz)/2 − dz² is 0.00, with z along the axis of Vzz. These counts move charge from anions to cations, so they compare only between sites with like neighbours, and to about 0.03 electron. A positive imbalance makes Vzz more positive, but uneven p orbitals, which aren't counted, often outweigh it.", "The gradient at Pt is what is left of large parts that cancel.", "At Y, Al1 and Al2, a coarser mesh of k-points may change the gradient by up to a quarter, or by 0.04 × 10²¹ V/m² where it is small."]}, "run_times": {"this_property": ["r²SCAN single point with electric field gradients (8 atoms, 3,600 k-points): 1.7 min on 4 vCPUs (Intel Xeon).", "r²SCAN single point with electric field gradients on a coarser k-mesh as a check (8 atoms, 1,536 k-points): 28 s on 4 vCPUs (Intel Xeon).", "r²SCAN single point (8 atoms, 640 k-points): 24 s on 4 vCPUs (Intel Xeon).", "Together these used 10 vCPU-minutes."]}}